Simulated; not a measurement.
{"formula": "CuRh5S8", "space_group": "F-43m", "property": "relaxed structure and formation energy", "method": {"name": "r²SCAN", "program": "dft", "known_error": "On compounds other than oxides and halides in our tests, it missed measured formation enthalpies by 0.06 eV per atom and volumes by 1.6% on average. Its competing phases and elements may have used any of our builds. Put on one zero, their energies agreed within 0.13 meV per atom in nine of ten, but about one magnetic run in fifty ended in another state."}, "notes": ["A learned potential took the relaxation's first steps, and DFT finished it. No distortion of lower symmetry was looked for, except any that an order of spins or orbitals brings, so the crystal may be unstable against one.", "The hull is built from a list of measured and predicted phases of these elements, in the same method. Most of those were relaxed by a learned potential and then loosely by DFT, which in a few left the potential's cell as it was.", "In our tests the cohesive energies of 22 transition metals missed by 0.4 eV per atom on average, and a compound carries its elements' errors in proportion.", "The states at the Fermi level are averaged over about 0.1 eV.", "A label such as Rh1 counts that element's sites, in the structure's order.", "The formation energy is relative to fcc Cu, fcc Rh and orthorhombic S₈.", "Our list of phases has no other structure of this formula, so none was compared.", "The calculation leaves out spin–orbit coupling, which is strong on Rh, and can change or remove the moments, and with them the order and any gap.", "r²SCAN can give a metal moments that are too large, or that the real one lacks, and can choose the wrong order."], "caution": "Some of these results are doubtful; see the notes after them.", "structure": {"cell": {"a": 9.829}, "sites": [["Cu", "4a", 0, 0, 0], ["Rh", "4c", 0.25, 0.25, 0.25], ["Rh", "16e", 0.626, 0.626, 0.626], ["S", "16e", 0.3846, 0.3846, 0.3846], ["S", "16e", 0.866, 0.866, 0.866]], "relaxed_in": "r²SCAN", "before_relaxation": {"source": "a calculated one from the Alexandria database", "space_group": "F-43m", "cell": {"a": 9.887}, "sites": [["Cu", "4a", 0, 0, 0], ["Rh", "4c", 0.25, 0.25, 0.25], ["Rh", "16e", 0.6262, 0.6262, 0.6262], ["S", "16e", 0.384, 0.384, 0.384], ["S", "16e", 0.8661, 0.8661, 0.8661]]}}, "values": {"formation_energy_eV_per_atom": -0.558, "energy_above_hull_meV_per_atom": 40, "cohesive_energy_eV_per_atom": 4.47, "band_gap_eV": 0.0, "states_at_fermi_level_per_eV_per_atom": 0.44, "unenhanced_sommerfeld_coefficient_mJ_per_K2_per_mol_of_atoms": 1.04, "density_g_per_cm3": 5.84, "volume_Å3_per_atom": 16.96, "magnetic_order": "antiferromagnetic", "kind_of_order_is_decided_in_this_method": false, "net_moment_μB_per_formula_unit": 0.0, "dimensions_of_bonding": 3, "is_polar": false, "nearest_neighbours_Å": {"Cu–S": 2.28, "Rh–S": 2.29}, "neighbours": {"Cu": "4 S at 2.28 Å [CuS₄ tetrahedron]", "Rh1": "4 S at 2.29 Å [RhS₄ tetrahedron]", "Rh2": "6 S (3 at 2.36 and 3 at 2.38 Å) [RhS₆ octahedron, angles 85 to 94°]", "S1": "4 Rh (1 at 2.29 and 3 at 2.38 Å)", "S2": "1 Cu at 2.28 Å and 3 Rh at 2.36 Å"}, "shortest_distances_of_other_pairs_Å": {"Rh–Rh": 3.45}, "lowest_mixture_of_other_formulas": [{"formula": "Rh3S4", "space_group": "C2/m", "share_of_atoms": 0.5, "formation_energy_eV_per_atom": -0.619, "structure_is_from": "the Materials Project"}, {"formula": "CuRh2S4", "space_group": "Fd-3m", "share_of_atoms": 0.5, "formation_energy_eV_per_atom": -0.576, "structure_is_from": "the Materials Project"}], "energy_above_that_mixture_meV_per_atom": 40}, "notes_on_the_results": {"notes": ["Through its 4 S, Cu shares corners with 12 Rh. Through its 4 S, Rh1 shares corners with 12 Rh (Rh–S–Rh 122°). Through its 6 S, Rh2 shares edges with 6 Rh, and corners with 3 Cu and 3 Rh (Rh–S–Rh 122°).", "The magnetic order is undecided, since the lowest states are too close to rank with confidence.", "The Rh ions lie on a symmetry axis and, by a rough count from the net moment, may have their d level partly filled. Uniform strains that split it led to no clearly lower state, but no run started from a Jahn–Teller distortion that alternates from ion to ion. So r²SCAN could have missed a gap that needs such a distortion, or an order of the orbitals or charges."]}, "run_times": {"relaxation_and_ground_state": ["The learned potential PET-MAD, first guess at the structure, which DFT may not use (14 atoms): 9 s on 4 vCPUs (Intel Xeon).", "r²SCAN single point, 12 runs: from 6 s (14 atoms, 5×5×5 k-mesh, light settings) to 42 s (28 atoms, 36 k-points, spin-polarised, light settings) on 4 vCPUs (AMD EPYC), summing to 4.3 min.", "r²SCAN single point, 5 runs (28 atoms, spin-polarised): from 11 s (36 k-points, light settings) to 63 s (216 k-points) on 16 vCPUs (AMD EPYC), summing to 2.0 min.", "r²SCAN relaxation, 9 runs: from 8 s (14 atoms, 6×6×6 k-mesh, 5 steps) to 1.9 min (28 atoms, 108 k-points, spin-polarised, 5 steps) on 16 vCPUs (AMD EPYC), summing to 7.0 min.", "r²SCAN single point with band energies (28 atoms, 216 k-points, bands at 78 k-points, spin-polarised): 78 s on 16 vCPUs (AMD EPYC).", "Together these used 3.1 vCPU-hours."]}}